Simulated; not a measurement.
{"title": "On bare monoclinic ZrO₂(-111), SiBr₄ converts the oxide: one Zr atom leaves with Br ligands, and the rest of the reagent stays", "sort": "conversion", "process": "A model of a step in thermal atomic layer etching. Materials and reagents are varied systematically, so this pair needn't be a known or workable etch.", "surface": "bare monoclinic ZrO₂(-111). The reacting atom is one of the top Zr atoms, chosen for its low coordination. It starts with 6 O as neighbours.", "notation": "Each energy is that of its equation's right side less the left, so it's negative where energy is released. What isn't in square brackets is a gas.", "series": [{"series": "On oxides, SiBr₄ converts the oxide: a metal atom leaves with Br ligands, and the rest of the reagent stays", "what_changes": "the surface", "here": "bare monoclinic ZrO₂(-111)"}], "method": {"slab": "The slab was cut from the bulk crystal, with 3 trilayers, of which the lowest is held. Its back is bare and relaxed. For this record DFT relaxed all but the 36 held atoms of the slab's 108 (Zr₃₆O₇₂), in a periodic cell of 11.97 by 12.18 Å at 114° (1.33 nm²) that is 27.5 Å high.", "dft": "Plane-wave PAW DFT in our DFT code, with a cutoff of 570 eV (around which the plane waves fade out), the Γ point alone, Gaussian smearing of 0.02 eV and a dipole correction. Each gas is one molecule in a box, at the same cutoff. Structures were converged on r²SCAN+rVV10's own forces, to 0.03 eV/Å unless a doubt says otherwise, by our optimiser, in which a learned potential only chooses the next point. Each energy is then a single point with a search for lower electronic states, magnetic ones included. The values in HSE06-D3(BJ), rev-vdW-DF2, RPBE and ωB97M-V are such single points on r²SCAN+rVV10's structures, and not those methods' own minima or saddles. RPBE has no dispersion term, so can put a state that dispersion binds, as it does a large adsorbed molecule, far too high.", "search": "Each changed surface was searched with the potential PET-MAD-S 1.6, learned from r²SCAN without spin, with D3(BJ) added, in 432 relaxations from random starts, short hot dynamics, ligands placed anew and hops of anions. Only forms in which every ligand is whole and bonded to some metal atom or the new centre, and no other metal atom has moved by over 1.6 Å, were counted. Those counts include a deeper search, from new starts and with more moves of anions, for the surface with 1 Si in place of its Zr atom. Molecules' shapes and spins were searched with the learned potential OrbMol-v2. DFT relaxed the lowest one or few of each, and its own lowest is given. A lower form may exist."}, "known_errors": ["This sort of step hasn't been checked against measurements on surfaces.", "A search with twice the effort and another seed led DFT to a form of one of the changed surfaces over 0.1 eV lower in 11 of 46 repeated cases (by up to 1.33 eV). Those repeats were made without any deeper search. On halides, slabs with 1.5 to 2.1 times the atoms changed 12 cases' energies by 0.076 eV on average (2.1% of their mean size), and by at most 0.22. VASP, on the same structures and where it found the same total moments, changed 26 cases' energies by 0.035 eV on average (1.3% of their mean size), and by at most 0.18. A finer k-mesh changed 24 cases' energies by 0.007 eV on average (0.2% of their mean size), and by at most 0.08.", "With two or more ligands on the atom, one search alone can miss a far lower form. ", "Molecules and crystals passed our check of the changes between like cases, against measured or tabulated enthalpies, which include the vibrations that these energies lack. r²SCAN+rVV10's mean errors, with their shares of the enthalpies' mean size, were 0.17 eV (5%) for 19 sublimations of halides, 0.10 eV (9%) for 13 gaseous dimers and adducts, 0.31 eV (33%) for 9 gas reactions that each exchange two to four F for Cl (half of it from InF₃ alone) and 0.33 eV (35%) for 4 reactions that form gaseous acetylacetonates. In the first two groups its values mostly lie above the enthalpies. On r²SCAN+rVV10's structures the four shares were 4, 8, 50 and 52% in HSE06-D3(BJ); 11, 10, 39 and 46% in rev-vdW-DF2; 43, 42, 41 and 53% in RPBE; 4, 5, 35 and 24% in ωB97M-V.", "Energies are electronic ones, extrapolated to no smearing, with no zero-point, thermal or entropy terms and no spin–orbit coupling. They hold for this slab and coverage, and the slab's size wasn't varied for this case.", "These are differences between minima. No barrier was calculated, nor any decomposition of the ligands, and each gas is the one written molecule, though some would condense or form larger ones.", "A conversion counts from the free reagent and the bare surface, so it includes the binding of all that stays. The merely adsorbed reagent may lie far lower, so a negative value doesn't show that the oxide is etched."], "values": [{"quantity": "energy of the conversion", "definition": "[the starting surface] + SiBr₄ → [the surface with 1 Si in place of its Zr atom] + ZrBr₄", "eV": {"r²SCAN+rVV10": 0.65, "HSE06-D3(BJ)": 0.89, "rev-vdW-DF2": 0.65, "RPBE": 0.21, "ωB97M-V": 0.87}, "agreement": "The 4 methods with dispersion agree on the sign, and span 0.24 eV, or 37% of r²SCAN+rVV10's value. RPBE, without dispersion, has the same sign as r²SCAN+rVV10."}], "states": {"about": "All of these are r²SCAN+rVV10's, unless a key names another method. An atom's number is its place in the cell, and a bonded neighbour is any atom within about 1.3 times the sum of the covalent radii. A slab's gap and edges are those of the whole thin slab at its k-points, surface states and underside included, so they aren't the material's own. Where a molecule has no bound empty level, its LUMO is a state of its box. The dipole is the whole cell's, and is positive where its positive end is on top. Numbers differ from state to state. Positions are those of the reacting atom, its ligands and their bonded neighbours, or of the atoms around a vacancy, with the vacuum along +z.", "each": [{"state": "the starting surface", "formula": "Zr₃₆O₇₂", "bonded_neighbours_Å": {"Zr99": "O106 1.98, O75 2.00, O96 2.13, O78 2.26, O105 2.27, O102 2.28"}, "bonds_that_tie_it_to_the_surface_Å": {"Zr99": [1.98, 2.0, 2.13, 2.26, 2.27, 2.28]}, "bader_charges_e": {"Zr99": 2.65}, "gap_eV": {"r²SCAN+rVV10": 4.17, "HSE06-D3(BJ)": 5.26}, "band_edges_from_the_vacuum_eV": {"r²SCAN+rVV10": {"highest_filled": -6.88, "lowest_empty": -2.71}, "HSE06-D3(BJ)": {"highest_filled": -7.57, "lowest_empty": -2.31}}, "dipole_e_Å": 0.0, "positions_Å": "O75 -0.26 2.79 12.31; O78 -3.07 3.64 12.66; O96 0.11 5.24 13.88; Zr99 -1.19 3.55 13.91; O102 -2.42 1.66 14.27; O105 -2.34 5.45 14.36; O106 0.34 2.67 14.81"}, {"state": "SiBr₄", "formula": "SiBr₄", "bonded_neighbours_Å": {"Si1": "Br4 2.19, Br3 2.19, Br5 2.19, Br2 2.19"}, "bader_charges_e": {"Si1": 2.72, "Br5": -0.68}}, {"state": "the surface with 1 Si in place of its Zr atom", "formula": "Zr₃₅SiO₇₂", "other_starts_relaxed_by_dft_lie_higher_by_eV": [0.29, 0.34, 0.44], "bonded_neighbours_Å": {"Si108": "O105 1.64, O75 1.66, O96 1.66, O78 1.68, Zr82 2.91"}, "bonds_that_tie_it_to_the_surface_Å": {"Si108": [1.64, 1.66, 1.66, 1.68]}, "bader_charges_e": {"Si108": 3.29}, "gap_eV": {"r²SCAN+rVV10": 4.01, "HSE06-D3(BJ)": 5.12}, "band_edges_from_the_vacuum_eV": {"r²SCAN+rVV10": {"highest_filled": -7.15, "lowest_empty": -3.14}, "HSE06-D3(BJ)": {"highest_filled": -7.89, "lowest_empty": -2.77}}, "dipole_e_Å": -0.28, "positions_Å": "O75 -0.15 2.93 12.17; O78 -2.51 3.61 13.14; Zr82 1.41 1.84 13.32; O96 -0.16 5.14 13.60; O105 0.01 2.76 14.54; Si108 -0.87 3.64 13.48"}, {"state": "ZrBr₄", "formula": "ZrBr₄", "bonded_neighbours_Å": {"Zr1": "Br4 2.47, Br3 2.47, Br2 2.47, Br5 2.47"}, "bader_charges_e": {"Zr1": 2.18, "Br2": -0.55, "Br3": -0.55, "Br4": -0.55, "Br5": -0.55}, "homo_lumo_gap_eV": {"r²SCAN+rVV10": 4.49, "HSE06-D3(BJ)": 5.26}, "positions_Å": "Zr1 8.51 8.47 7.66; Br2 8.68 9.46 9.92; Br3 9.40 6.17 7.70; Br4 9.83 9.84 6.08; Br5 6.15 8.44 6.95"}]}, "run_times": ["r²SCAN+rVV10 relaxation in our DFT code, with the learned potential PET-MAD choosing the steps, 5 runs (108 atoms): 32 to 110 s each on 16 vCPUs (AMD EPYC).", "r²SCAN+rVV10 single point in our DFT code, with a search for lower electronic states, 5 runs (108 atoms): 66 to 166 s each on 16 vCPUs (AMD EPYC, Intel Xeon).", "search for low forms with the learned potential PET-MAD and D3(BJ), 3 runs (108 to 111 atoms): 2,020 to 3,401 s each on 16 vCPUs (AMD EPYC, Intel Xeon).", "search for low forms with the learned potential PET-MAD and D3(BJ), 2 runs (108 to 111 atoms): 1,792 to 2,085 s each on 32 vCPUs (AMD EPYC, Intel Xeon).", "rev-vdW-DF2 single point in our DFT code, with a search for lower electronic states, 2 runs (108 atoms): 32 to 44 s each on 16 vCPUs (AMD EPYC).", "RPBE single point in our DFT code, with a search for lower electronic states, 2 runs (108 atoms): 24 to 80 s each on 16 vCPUs (AMD EPYC).", "HSE06-D3(BJ) single point in our DFT code, with a search for lower electronic states, 2 runs (108 atoms): 16 to 20 s each on one H200.", "ωB97M-V single point in our DFT code, with a search for lower electronic states, 2 runs (108 atoms): 36 to 41 s each on one H200.", "search for a molecule's low forms with the learned potential OrbMol-v2, 2 runs (5 atoms): 10 to 12 s each on 8 vCPUs (AMD EPYC).", "r²SCAN+rVV10 relaxation of a molecule in our DFT code, with the learned potential OrbMol-v2 choosing the steps, 2 runs (5 atoms): 16 to 23 s each on 16 vCPUs (AMD EPYC, Intel Xeon).", "r²SCAN+rVV10 single point of a molecule in our DFT code, with a search for lower electronic states, 2 runs (5 atoms): 37 to 78 s each on 8 vCPUs (AMD EPYC, Intel Xeon).", "rev-vdW-DF2 single point of a molecule in our DFT code, with a search for lower electronic states, 2 runs (5 atoms): 20 to 37 s each on 8 vCPUs (AMD EPYC, Intel Xeon).", "RPBE single point of a molecule in our DFT code, with a search for lower electronic states, 2 runs (5 atoms): 10 to 19 s each on 8 vCPUs (AMD EPYC, Intel Xeon).", "HSE06-D3(BJ) single point of a molecule in our DFT code, with a search for lower electronic states (5 atoms): 11 s on one H200.", "ωB97M-V single point of a molecule in our DFT code, with a search for lower electronic states (5 atoms): 17 s on one H100.", "HSE06-D3(BJ) single point of a molecule in our DFT code, with a search for lower electronic states (5 atoms): 24 s on 16 vCPUs (AMD EPYC).", "ωB97M-V single point of a molecule in our DFT code, with a search for lower electronic states (5 atoms): 110 s on 16 vCPUs (Intel Xeon)."]}